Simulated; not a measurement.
{"formula": "Sr2NiRh3Ga4", "space_group": "P-4m2", "property": "orbital make-up of the electronic states", "method": {"name": "r²SCAN, with Löwdin's projections of the states", "program": "our DFT code", "known_error": "In our tests on 61 crystals, our DFT code and VASP agreed within 0.05 eV on a centre and 1 point on a share nine times in ten, but another choice of orbitals often changes a share by 10 to 60% of itself, and typically moves a centre by 0.1 eV, or by 0.3 for an early metal's d and 0.7 for a metal's p."}, "notes": ["Our DFT code projects the states on free atoms' orbitals, made orthogonal by Löwdin's method, and our own script averages over energy, so counts and shares are approximate.", "A shell's centre is the mean energy of the middle 80% of its filled states, over all its element's atoms, and its marks are the means around their 10% and 90% points. Its count includes its share of the bonds, so a formally empty shell has one too.", "Energies are from the Fermi level, and states are counted down to −12 eV, or −17 for Ga 4s and Ga 4p. A shell may have gaps between its marks, so its centre is a mean and needn't be a level. Weight in a distant band can pull a mark far out, and the centre too.", "Densities of states are of both spins, and are converged to about 5%, except beside narrow peaks and in dips. Those at the Fermi level are averaged over about 0.1 eV, so beside a steep edge they take in its tail.", "The rest of the states lies in shells that aren't named, such as most elements' outer s, or in no orbital, as between the atoms. Most metals' empty p shells aren't projected on, so their neighbours' counts and shares take in part of that weight.", "The empty d shell of Sr is projected on for the shares, and not for the counts.", "The d shell of Sr is wide enough to take in part of the neighbours' states, so its weight at the Fermi level can be too high."], "values": {"filled_shells": {"Ni 3d": {"electrons_per_atom": 8.9, "centre_eV": -1.74, "lower_mark_eV": -2.9, "upper_mark_eV": -1.2}, "Rh 4d": {"electrons_per_atom": 8.5, "centre_eV": -2.4, "lower_mark_eV": -4.0, "upper_mark_eV": -1.3}, "Ga 4s": {"electrons_per_atom": 1.3, "centre_eV": -6.72, "lower_mark_eV": -8.3, "upper_mark_eV": -2.8}, "Ga 4p": {"electrons_per_atom": 2.2, "centre_eV": -2.85, "lower_mark_eV": -5.6, "upper_mark_eV": -0.6}}, "states_at_the_fermi_level_per_eV_per_atom": 0.4, "mean_states_per_eV_per_atom_in_ranges_from_the_fermi_level": {"−1.5 to 0 eV": 0.6, "−0.3 to 0 eV": 0.39, "0 to 0.3 eV": 0.44, "0 to 1.5 eV": 0.52}, "shares_at_the_fermi_level_percent": {"Ga 4p": 36, "Rh 4d": 29, "Sr 4d": 15, "Ni 3d": 7, "Ga 4s": 6, "the rest": 8}, "states_at_the_fermi_level_per_eV_per_atom_of_its_element": {"Sr 4d": 0.3, "Ni 3d": 0.27, "Rh 4d": 0.38, "Ga 4s": 0.057, "Ga 4p": 0.36}}, "structure": {"cell": {"a": 4.266, "c": 10.236}, "sites": [["Sr", "2g", 0, 0.5, 0.2441], ["Ni", "1a", 0, 0, 0], ["Rh", "1b", 0.5, 0.5, 0], ["Rh", "2g", 0, 0.5, 0.6289], ["Ga", "1c", 0.5, 0.5, 0.5], ["Ga", "1d", 0, 0, 0.5], ["Ga", "2g", 0, 0.5, 0.879]], "relaxed_in": "r²SCAN", "starting_structure": "a calculated one from the Alexandria database"}, "ground_state": {"method": "r²SCAN", "program": "our DFT code", "energy_above_hull_meV_per_atom": 56, "magnetic_order": "none"}, "notes_on_the_results": {"notes": ["Within 1.5 eV of the Fermi level the density of states, per eV and atom and averaged over about 0.1 eV, is highest (1.90) at the lower end of that range. Within 1.5 eV of the Fermi level it is lowest (0.35) at −0.55 eV."]}, "run_times": {"this_property": ["Our DFT code, r²SCAN single point with density of states, 2 runs (10 atoms, 256 k-points, 1,792-point k-mesh for the density of states): 37 to 38 s each on 16 vCPUs (AMD EPYC).", "Of these, the runs added for the analysis of the shells (methods run: r²SCAN) used 9.9 vCPU-minutes.", "Of these, the runs added for the analysis of the Fermi level (methods run: r²SCAN) used 10 vCPU-minutes.", "A calculation may also rest on runs that weren't added for it."]}}